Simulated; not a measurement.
{"formula": "Ca2NiPt3Ga4", "space_group": "P-4m2", "property": "orbital make-up of the electronic states", "method": {"name": "r²SCAN, with Löwdin's projections of the states", "program": "our DFT code", "known_error": "In our tests on 61 crystals, our DFT code and VASP agreed within 0.05 eV on a centre and 1 point on a share nine times in ten, but another choice of orbitals often changes a share by 10 to 60% of itself, and typically moves a centre by 0.1 eV, or by 0.3 for an early metal's d and 0.7 for a metal's p."}, "notes": ["Our DFT code projects the states on free atoms' orbitals, made orthogonal by Löwdin's method, and our own script averages over energy, so counts and shares are approximate.", "A shell's centre is the mean energy of the middle 80% of its filled states, over all its element's atoms, and its marks are the means around their 10% and 90% points. Its count includes its share of the bonds, so a formally empty shell has one too.", "Energies are from the Fermi level, and states are counted down to −12 eV, or −17 for Ga 4s and Ga 4p. A shell may have gaps between its marks, so its centre is a mean and needn't be a level. Weight in a distant band can pull a mark far out, and the centre too.", "Densities of states are of both spins, and are converged to about 5%, except beside narrow peaks and in dips. Those at the Fermi level are averaged over about 0.1 eV, so beside a steep edge they take in its tail.", "The rest of the states lies in shells that aren't named, such as most elements' outer s, or in no orbital, as between the atoms. Most metals' empty p shells aren't projected on, so their neighbours' counts and shares take in part of that weight.", "The empty d shell of Ca is projected on for the shares, and not for the counts.", "The d shell of Ca is wide enough to take in part of the neighbours' states, so its weight at the Fermi level can be too high.", "These states are calculated without spin–orbit coupling, which would split Pt 5d."], "caution": "The crystal's structure or ground state is in some doubt; see the notes after the results.", "values": {"filled_shells": {"Ni 3d": {"electrons_per_atom": 8.9, "centre_eV": -1.85, "lower_mark_eV": -3.0, "upper_mark_eV": -1.1}, "Pt 5d": {"electrons_per_atom": 9.1, "centre_eV": -3.78, "lower_mark_eV": -5.3, "upper_mark_eV": -2.3}, "Ga 4s": {"electrons_per_atom": 1.3, "centre_eV": -6.87, "lower_mark_eV": -9.3, "upper_mark_eV": -1.6}, "Ga 4p": {"electrons_per_atom": 2.4, "centre_eV": -3.45, "lower_mark_eV": -6.9, "upper_mark_eV": -0.5}}, "states_at_the_fermi_level_per_eV_per_atom": 0.45, "mean_states_per_eV_per_atom_in_ranges_from_the_fermi_level": {"−1.5 to 0 eV": 0.44, "−0.3 to 0 eV": 0.41, "0 to 0.3 eV": 0.52, "0 to 1.5 eV": 0.45}, "shares_at_the_fermi_level_percent": {"Ga 4p": 41, "Pt 5d": 17, "Ca 3d": 17, "Ni 3d": 10, "Ga 4s": 6, "the rest": 10}, "states_at_the_fermi_level_per_eV_per_atom_of_its_element": {"Ca 3d": 0.37, "Ni 3d": 0.47, "Pt 5d": 0.25, "Ga 4s": 0.063, "Ga 4p": 0.46}}, "structure": {"cell": {"a": 4.159, "c": 10.528}, "sites": [["Ca", "2g", 0, 0.5, 0.2447], ["Ni", "1a", 0, 0, 0], ["Pt", "1b", 0.5, 0.5, 0], ["Pt", "2g", 0, 0.5, 0.6384], ["Ga", "1c", 0.5, 0.5, 0.5], ["Ga", "1d", 0, 0, 0.5], ["Ga", "2g", 0, 0.5, 0.8752]], "relaxed_in": "r²SCAN", "starting_structure": "a calculated one from the Alexandria database"}, "ground_state": {"method": "r²SCAN", "program": "our DFT code", "energy_above_hull_meV_per_atom": 17, "magnetic_order": "ferromagnetic", "kind_of_order_is_decided_in_this_method": false}, "notes_on_the_results": {"notes": ["Within 1.5 eV of the Fermi level the density of states, per eV and atom and averaged over about 0.1 eV, is highest (0.90) at the lower end of that range. Within 1.5 eV of the Fermi level it is lowest (0.36) at the upper end of that range.", "The remaining notes are on the crystal's structure and ground state.", "The magnetic order is undecided, since the lowest states are too close to rank with confidence. DFT often gives a metal weak moments that the real one lacks, so this one's may not be real."]}, "run_times": {"this_property": ["Our DFT code, r²SCAN single point with density of states, 4 runs (10 atoms, 1,792-point k-mesh for the density of states, spin-polarised): from 77 s (324 k-points) to 2.4 min (845 k-points) on 16 vCPUs, summing to 7.2 min.", "Of these, the runs added for the analysis of the shells (methods run: r²SCAN) used 62 vCPU-minutes.", "Of these, the runs added for the analysis of the Fermi level (methods run: r²SCAN) used 53 vCPU-minutes.", "A calculation may also rest on runs that weren't added for it."]}}